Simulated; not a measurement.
{"formula": "La4RuZn", "space_group": "C2/c", "property": "Bader charges", "method": {"name": "r²SCAN, with Bader's analysis of the density", "program": "our DFT code", "known_error": "In our tests on over 100 crystals, our DFT code's and VASP's mean charges of an element differed by 0.01 e in the median, and by about 0.3 e at most, in perchlorates, where our DFT code's match a calculation with all the electrons."}, "notes": ["Sites are numbered by element in the order of the structure's list, and are given only where an element's atoms differ by 0.05 e or more.", "A Bader charge is not an oxidation state: in a salt it's usually smaller, and in an alloy it also counts how the atoms share the space.", "Our own script averages the atoms' charges, and gives any maximum of the density on a bond between two like atoms of a non-metal or metalloid to those atoms.", "Electrons between the atoms, as in an electride, count as an atom's unless the density has a maximum there."], "values": {"mean_charges_e": {"La": 0.95, "Ru": -2.05, "Zn": -1.75}, "charges_of_unlike_sites_e": {"La1": 0.9, "La2": 1.0}, "mean_basin_volumes_Å3": {"La": 30.1, "Ru": 34.9, "Zn": 36.3}}, "structure": {"cell": {"a": 9.259, "b": 14.442, "c": 7.207, "beta": 127.37}, "sites": [["La", "8f", 0.177, 0.2327, 0.186], ["La", "8f", 0.2351, 0.0193, 0.7725], ["Ru", "4e", 0, 0.1172, 0.25], ["Zn", "4e", 0, 0.6241, 0.25]], "relaxed_in": "r²SCAN", "starting_structure": "a calculated one from the Alexandria database"}, "ground_state": {"method": "r²SCAN", "program": "our DFT code", "energy_above_hull_meV_per_atom": 86, "magnetic_order": "none"}, "notes_on_the_results": {"notes": ["The remaining notes are on the crystal's structure and ground state.", "Another structure of this formula, one built by analogy with a form of La₄MgRu, in space group F-43m, lies 64 meV per atom below the crystal."]}, "run_times": {"this_property": ["Our DFT code, r²SCAN single point with Bader charges (12 atoms, 245 k-points): 31 s on 16 vCPUs (Intel Xeon)."]}}